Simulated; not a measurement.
{"formula": "HgCd2Te2Se", "space_group": "Cmc2_1", "property": "effective masses", "method": {"name": "r²SCAN+rVV10 without spin–orbit coupling or phonons, as the bare bands' conductivity masses, averaged over each edge's carriers at 300 K", "program": "The DFT code and BoltzTraP2 26.3.1", "known_error": "In our tests against HSE06 with spin–orbit coupling, r²SCAN's mean masses were 8% off for the electrons of 12 semiconductors and 13% off for the holes of nine, which were mostly too light."}, "notes": ["A carrier's mass is the harmonic mean over directions.", "The distance to the next band is the least at one k-point, among the states within 0.1 eV of the edge.", "Spin–orbit coupling on its heavy atoms can change the masses markedly.", "The remaining notes are on the crystal's structure and ground state.", "Without spin–orbit coupling, a narrow gap in r²SCAN+rVV10 of a compound of Sb, Te, Hg or Tl can be too wide as well as too narrow.", "With spin–orbit coupling a gap in r²SCAN+rVV10 is usually too narrow, so it needn't be nearer the real one than the gap without."], "values": {"electron_mass_mₑ": 0.067, "electron_masses_by_direction_mₑ": {"along c": 0.061, "along b": 0.066, "along a": 0.074}, "electron_density_of_states_mass_mₑ": 0.061, "effective_density_of_conduction_states_at_300_K_per_cm3": 3.8e+17, "conduction_bottom_at": "Γ", "distance_to_the_next_conduction_band_eV": 1.07, "hole_mass_mₑ": 0.79, "hole_masses_by_direction_mₑ": {"along b": 0.53, "along a": 0.94, "along c": 1.2}, "hole_density_of_states_mass_mₑ": 0.93, "effective_density_of_valence_states_at_300_K_per_cm3": 2.3e+19, "valence_top_at": "Γ", "distance_to_the_next_valence_band_eV": 0.0}, "structure": {"cell": {"a": 13.528, "b": 7.801, "c": 7.404}, "sites": [["Hg", "4a", 0, 0.1631, 0], ["Cd", "8b", 0.158, 0.3232, 0.4751], ["Te", "8b", 0.1656, 0.3336, 0.8561], ["Se", "4a", 0, 0.1575, 0.361]], "relaxed_in": "r²SCAN+rVV10", "starting_structure": "a calculated one from the Alexandria database"}, "ground_state": {"method": "r²SCAN+rVV10", "program": "dft", "energy_above_hull_meV_per_atom": 35, "magnetic_order": "none"}, "run_times": {"this_property": ["r²SCAN+rVV10 single point with band energies, 6 runs (12 atoms, 72 k-points): from 23 s (bands at 32 k-points) to 44 s (bands at 320 k-points) on 16 vCPUs (AMD EPYC), summing to 3.4 min.", "r²SCAN+rVV10 single point with band energies (12 atoms, 72 k-points, bands at 1 k-point): 23 s on 4 vCPUs (AMD EPYC).", "BoltzTraP2, band interpolation and Boltzmann transport (12 atoms, 5 bands, 383 irreducible k-points): 10 s on 4 vCPUs (AMD EPYC).", "Together these used 56 vCPU-minutes."]}}